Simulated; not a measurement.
{"formula": "K2MnSnI6", "space_group": "R-3", "property": "band gap", "method": {"name": "HSE06, without phonons or spin–orbit coupling, but for the values that name the coupling", "program": "dft", "known_error": "We have no test on such magnets, and in our tests on 44 magnetic insulators of 3d metals HSE06 missed the measured gap by 0.7 eV on average."}, "notes": ["Whether the gap is direct is judged in the zone of the magnetic cell, which is twice as large as the crystal's primitive cell and folds its bands.", "Excitations within a partly filled d shell can absorb light far below this gap.", "That is with the moments along c, and is only an estimate, since a magnet's band edges may be other states in the two methods.", "The remaining notes are on the crystal's structure and ground state.", "r²SCAN+U+rVV10 can choose the wrong magnetic order, or give one to a crystal that really has none."], "values": {"band_gap_eV": 2.6, "gap_type": "indirect", "least_direct_gap_eV": 2.65, "band_gap_with_spin_orbit_eV": 2.5, "sizes_of_the_largest_moments_within_atomic_spheres_μB": {"Mn": 4.62}}, "structure": {"cell": {"a": 8.34, "c": 20.084}, "sites": [["K", "6c", 0, 0, 0.2196], ["Mn", "3a", 0, 0, 0], ["Sn", "3b", 0, 0, 0.5], ["I", "18f", 0.0167, 0.4155, 0.748]], "relaxed_in": "r²SCAN+U+rVV10 (U = 1.7 eV on Mn)", "starting_structure": "a calculated one from the Alexandria database"}, "ground_state": {"method": "r²SCAN+U+rVV10", "program": "dft", "energy_above_hull_meV_per_atom": 48, "band_gap_eV": 2.23, "band_gap_with_spin_orbit_eV": 2.13, "magnetic_order": "antiferromagnetic"}, "notes_on_the_results": {"notes": ["The gap with spin–orbit coupling is HSE06's, less the 0.10 eV that the coupling takes from the gap in r²SCAN+U+rVV10 on this structure."]}, "run_times": {"this_property": ["HSE06 single point with band energies (20 atoms, 12 k-points, bands at 8 k-points, spin-polarised): 63 s on 32 vCPUs (AMD EPYC).", "PBEsol+U single point (20 atoms, 4 k-points, spin-polarised): 19 s on 4 vCPUs (Intel Xeon).", "HSE06 single point (20 atoms, 12 k-points, spin-polarised): 40 s on 32 vCPUs (Intel Xeon).", "Together these used 56 vCPU-minutes."]}}